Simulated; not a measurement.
{"material": "amorphous Al₀.₆Ca₀.₄O₁.₃ on GaN", "family": "amorphous insulators on GaN and silicon carbide", "design": {"channel": "GaN", "host": "Al", "guest": "Ca", "share": 0.4, "nitrogen": 0}, "what": "one cell of amorphous Al₀.₆Ca₀.₄O₁.₃", "formula": "Al30Ca20O65", "method": "Quenched from the melt with the learned potential PET-MAD, which also gave the vibrations, and relaxed with its cell in r²SCAN (our DFT code). The gap with vibrations is from one snapshot, so its difference from the gap at rest is noisy. A gap is at Γ. It passes over one filled level for every 20 anions, and up to as many empty ones that are spread over fewer than ten atoms. Our DFT code is version 0.2.0, and VASP is version 6.6.1, in our patched build r10. PET-MAD gives forces in two ways, as the gradient of its energy and by a quicker direct prediction, which needn't agree with it. This cell was quenched with the gradient, and the glasses in the method's own check against measurements with the direct forces. The optical permittivity is from r²SCAN in VASP.", "check_against_measurements": {"summary": "Barriers for holes were compared with 18 photoemission values from three groups, mostly of simple oxides on GaN. A change of insulator within one group's values was 0.63 eV off, against 1.03 eV for predicting no change, but among the metal oxides alone it was hardly better than predicting no change. Barriers for electrons failed the same check (1.6 eV off, no better than no change), and oxynitrides, the interface's own dipole and the other properties are unchecked.", "properties": {"barrier for holes": {"bar": "missed, with an error in a change of 0.63 eV, where 0.5 was allowed and predicting no change gives 1.03", "least_change_taken_as_resolved": "0.65 eV"}}, "failed": {"barrier for electrons": "an error in a change of 1.63 eV, against a bar of 0.50 and 1.60 for predicting no change"}}, "known_limit": "Against 12 measured cases on GaN and SiC, ten of this method's conduction edges were within about 0.8 eV, as often high as low. MgO's was about 3 eV too low, and that of an oxide of Al and Ti 1.5 eV too high. So a change in the barrier for electrons between insulators was no better than predicting none.", "caveats": ["By our own rule, a cell is partly crystallised if its cations' strongest Bragg peak is over half a perfect crystal's. Glassy ones have 0.15 to 0.4 of it, and some lie between.", "The hybrid's gaps of these glasses can miss those of real films by about 2 eV either way. Silica's is 9.9 eV against a measured 8.9 (Afanas'ev and Stesmans, 2000), and MgO's barriers on GaN are 2.3 eV for holes and 0.1 for electrons, against a measured 1.2 and 2.8 (Supardan and colleagues, 2019)."], "quench_ps": 14.1, "partly_crystallised": false, "density_g_cm3": 2.834, "optical_permittivity_zz": 2.776, "gap_ev": {"r2scan": 4.092, "hse06": 5.111, "dielectric_dependent_pbe0": 6.872, "dielectric_dependent_pbe0_with_vibrations": 6.556}, "cations": {"Al": {"anions_around": 4.133, "median_bond_angstrom": 1.77}, "Ca": {"anions_around": 5.75, "median_bond_angstrom": 2.408}}, "largest_force_left_ev_angstrom": 0.03, "structure_from_learned_potential": {"lattice_angstrom": [[11.597, 0.0, 0.0], [0.0, 11.597, 0.0], [0.0, 0.0, 11.597]], "sites_fractional": [["O", 0.2595, 0.1899, 0.7702], ["O", 0.9614, 0.5634, 0.6581], ["Ca", 0.973, 0.9327, 0.947], ["O", 0.4263, 0.4854, 0.2673], ["Al", 0.5957, 0.975, 0.1569], ["Al", 0.3741, 0.4443, 0.6348], ["Al", 0.2238, 0.544, 0.9981], ["Al", 0.3163, 0.9837, 0.5011], ["O", 0.6576, 0.1081, 0.3677], ["Ca", 0.5786, 0.6056, 0.7504], ["O", 0.896, 0.3553, 0.0362], ["Al", 0.4029, 0.8281, 0.2805], ["Ca", 0.0743, 0.2142, 0.4303], ["O", 0.7396, 0.6804, 0.1375], ["Al", 0.6281, 0.3196, 0.6607], ["Ca", 0.7375, 0.7531, 0.4896], ["Al", 0.4777, 0.4818, 0.0005], ["O", 0.2025, 0.5714, 0.1463], ["O", 0.8926, 0.4947, 0.2173], ["Al", 0.6517, 0.495, 0.4845], ["O", 0.7214, 0.2535, 0.5434], ["Al", 0.8757, 0.3454, 0.1923], ["O", 0.4448, 0.0685, 0.4909], ["Al", 0.4961, 0.232, 0.1084], ["O", 0.3151, 0.4013, 0.5012], ["O", 0.4146, 0.5837, 0.6584], ["Al", 0.7164, 0.1089, 0.8067], ["Ca", 0.4226, 0.2555, 0.4464], ["O", 0.6427, 0.529, 0.2445], ["O", 0.5957, 0.0257, 0.8626], ["O", 0.5417, 0.4519, 0.8683], ["O", 0.4075, 0.188, 0.992], ["O", 0.5345, 0.9, 0.0363], ["Al", 0.0861, 0.1794, 0.1675], ["O", 0.0963, 0.7284, 0.297], ["O", 0.7585, 0.7094, 0.7062], ["O", 0.0853, 0.4922, 0.948], ["O", 0.8574, 0.7181, 0.3231], ["O", 0.7879, 0.5377, 0.4337], ["Al", 0.474, 0.0467, 0.9663], ["Ca", 0.1385, 0.5821, 0.7584], ["Al", 0.5516, 0.3996, 0.2497], ["Ca", 0.3236, 0.708, 0.5481], ["Ca", 0.0166, 0.9446, 0.5013], ["O", 0.5571, 0.6099, 0.4638], ["O", 0.7394, 0.9351, 0.1714], ["O", 0.5769, 0.1066, 0.0874], ["O", 0.9491, 0.7511, 0.8201], ["Al", 0.9654, 0.1485, 0.8045], ["O", 0.1877, 0.1653, 0.2781], ["Ca", 0.8442, 0.0673, 0.2835], ["Al", 0.8104, 0.1319, 0.5841], ["Ca", 0.2468, 0.3943, 0.2303], ["O", 0.3475, 0.9807, 0.9111], ["O", 0.3344, 0.4382, 0.9991], ["O", 0.6802, 0.4588, 0.6314], ["O", 0.8465, 0.0937, 0.8843], ["O", 0.0845, 0.0512, 0.085], ["Al", 0.8041, 0.7089, 0.8537], ["Al", 0.1657, 0.2991, 0.7299], ["O", 0.7465, 0.2981, 0.2588], ["Ca", 0.4047, 0.3092, 0.8379], ["O", 0.1339, 0.2878, 0.0727], ["Al", 0.6158, 0.8767, 0.9087], ["O", 0.9912, 0.9383, 0.3085], ["O", 0.0664, 0.037, 0.8175], ["O", 0.1693, 0.5884, 0.5562], ["O", 0.5066, 0.6243, 0.0364], ["Ca", 0.9378, 0.585, 0.0486], ["O", 0.7208, 0.0448, 0.6685], ["O", 0.3475, 0.8919, 0.6196], ["O", 0.2992, 0.8085, 0.1657], ["Al", 0.7886, 0.5831, 0.281], ["Al", 0.2273, 0.6884, 0.2358], ["O", 0.9032, 0.2034, 0.68], ["O", 0.465, 0.2635, 0.2507], ["Al", 0.688, 0.2531, 0.3899], ["O", 0.9399, 0.7986, 0.1056], ["O", 0.1036, 0.419, 0.3801], ["O", 0.7567, 0.8288, 0.9462], ["Ca", 0.2371, 0.0031, 0.7344], ["Al", 0.0372, 0.3521, 0.976], ["Al", 0.9694, 0.7987, 0.2586], ["Ca", 0.3742, 0.7832, 0.9681], ["Al", 0.171, 0.4437, 0.5108], ["Al", 0.5569, 0.003, 0.4085], ["Al", 0.5953, 0.6452, 0.1526], ["O", 0.6718, 0.2546, 0.7911], ["O", 0.3088, 0.9014, 0.3776], ["O", 0.2436, 0.6606, 0.9066], ["Ca", 0.213, 0.1301, 0.955], ["Al", 0.9119, 0.7032, 0.6759], ["O", 0.9344, 0.7797, 0.5504], ["O", 0.2616, 0.4179, 0.7402], ["Al", 0.7894, 0.8143, 0.0996], ["O", 0.961, 0.2267, 0.2384], ["O", 0.5431, 0.793, 0.8133], ["O", 0.8998, 0.0976, 0.4694], ["O", 0.5211, 0.7271, 0.2552], ["O", 0.6083, 0.8884, 0.4879], ["Al", 0.4674, 0.6082, 0.3422], ["Ca", 0.5409, 0.93, 0.6623], ["O", 0.3335, 0.6813, 0.3513], ["O", 0.0507, 0.277, 0.8421], ["O", 0.0954, 0.337, 0.5996], ["Ca", 0.7173, 0.3948, 0.9373], ["O", 0.478, 0.3268, 0.6455], ["O", 0.1823, 0.0484, 0.5318], ["Ca", 0.1799, 0.9643, 0.2423], ["Ca", 0.0033, 0.613, 0.441], ["Ca", 0.8895, 0.3975, 0.6193], ["O", 0.7901, 0.5759, 0.9176], ["O", 0.5901, 0.3713, 0.4078], ["O", 0.5605, 0.3736, 0.0858], ["O", 0.5022, 0.9525, 0.2719]]}, "structure_after_r2scan": {"lattice_angstrom": [[11.488, -0.073, -0.176], [-0.073, 11.634, 0.014], [-0.176, 0.014, 11.625]], "sites_fractional": [["O", 0.2593, 0.1886, 0.7676], ["O", 0.9618, 0.5653, 0.6631], ["Ca", 0.974, 0.9332, 0.9492], ["O", 0.4221, 0.4858, 0.2707], ["Al", 0.596, 0.9742, 0.1594], ["Al", 0.375, 0.4409, 0.628], ["Al", 0.2232, 0.5435, 0.9993], ["Al", 0.3166, 0.9828, 0.5027], ["O", 0.6565, 0.1063, 0.3657], ["Ca", 0.5797, 0.606, 0.7473], ["O", 0.8977, 0.3542, 0.0361], ["Al", 0.4024, 0.8268, 0.2826], ["Ca", 0.0745, 0.2133, 0.4304], ["O", 0.7369, 0.6824, 0.1363], ["Al", 0.6294, 0.317, 0.657], ["Ca", 0.7339, 0.7509, 0.4884], ["Al", 0.4755, 0.4828, 0.9972], ["O", 0.1961, 0.5725, 0.1456], ["O", 0.8908, 0.4954, 0.2129], ["Al", 0.6569, 0.4924, 0.483], ["O", 0.7192, 0.2515, 0.5425], ["Al", 0.8797, 0.3447, 0.1925], ["O", 0.4462, 0.068, 0.4906], ["Al", 0.4978, 0.2334, 0.1064], ["O", 0.3095, 0.3952, 0.4962], ["O", 0.4177, 0.5805, 0.647], ["Al", 0.7161, 0.1101, 0.8084], ["Ca", 0.4158, 0.2513, 0.4373], ["O", 0.6402, 0.5307, 0.2448], ["O", 0.5947, 0.0267, 0.8635], ["O", 0.5399, 0.4548, 0.867], ["O", 0.4106, 0.1891, 0.9865], ["O", 0.5365, 0.8991, 0.036], ["Al", 0.0924, 0.1803, 0.169], ["O", 0.0957, 0.7279, 0.3009], ["O", 0.7575, 0.7115, 0.7043], ["O", 0.0832, 0.492, 0.9454], ["O", 0.8564, 0.7168, 0.3252], ["O", 0.7947, 0.5312, 0.4329], ["Al", 0.4749, 0.0475, 0.9664], ["Ca", 0.1431, 0.5769, 0.757], ["Al", 0.5462, 0.4023, 0.2489], ["Ca", 0.3217, 0.7098, 0.5464], ["Ca", 0.0126, 0.9464, 0.5042], ["O", 0.5669, 0.6103, 0.462], ["O", 0.741, 0.9348, 0.1733], ["O", 0.5752, 0.1057, 0.0907], ["O", 0.9487, 0.7558, 0.8235], ["Al", 0.966, 0.1484, 0.8074], ["O", 0.1945, 0.1693, 0.2838], ["Ca", 0.8436, 0.0725, 0.2827], ["Al", 0.8093, 0.132, 0.5854], ["Ca", 0.2414, 0.3967, 0.2349], ["O", 0.3453, 0.9803, 0.9133], ["O", 0.3316, 0.4378, 0.999], ["O", 0.6836, 0.4561, 0.6305], ["O", 0.8481, 0.0951, 0.8876], ["O", 0.0908, 0.0526, 0.0874], ["Al", 0.8024, 0.7144, 0.8535], ["Al", 0.1656, 0.2981, 0.7287], ["O", 0.7552, 0.2929, 0.2634], ["Ca", 0.4109, 0.3053, 0.8306], ["O", 0.137, 0.2897, 0.0754], ["Al", 0.6149, 0.8781, 0.9093], ["O", 0.9909, 0.9394, 0.3119], ["O", 0.0665, 0.0372, 0.8196], ["O", 0.1698, 0.5854, 0.555], ["O", 0.5004, 0.6248, 0.0369], ["Ca", 0.9422, 0.5878, 0.0486], ["O", 0.7198, 0.046, 0.6707], ["O", 0.3463, 0.8926, 0.6225], ["O", 0.2947, 0.8085, 0.1676], ["Al", 0.7892, 0.5808, 0.2801], ["Al", 0.2237, 0.6882, 0.2368], ["O", 0.9027, 0.2046, 0.683], ["O", 0.465, 0.2639, 0.2469], ["Al", 0.6869, 0.2515, 0.3879], ["O", 0.9405, 0.7996, 0.1093], ["O", 0.0956, 0.4182, 0.3781], ["O", 0.7582, 0.8328, 0.9464], ["Ca", 0.2363, 0.0022, 0.736], ["Al", 0.0383, 0.352, 0.9764], ["Al", 0.9681, 0.7995, 0.2627], ["Ca", 0.3716, 0.7844, 0.9721], ["Al", 0.167, 0.442, 0.5085], ["Al", 0.5557, 0.0021, 0.4085], ["Al", 0.5925, 0.6475, 0.153], ["O", 0.6697, 0.2547, 0.7907], ["O", 0.3114, 0.898, 0.3812], ["O", 0.2443, 0.6587, 0.9071], ["Ca", 0.2141, 0.1326, 0.9544], ["Al", 0.9126, 0.7045, 0.6796], ["O", 0.9369, 0.7791, 0.5538], ["O", 0.2661, 0.4154, 0.7355], ["Al", 0.7889, 0.8155, 0.1], ["O", 0.9667, 0.2253, 0.2363], ["O", 0.545, 0.7921, 0.8119], ["O", 0.8978, 0.0991, 0.4719], ["O", 0.5198, 0.7268, 0.2556], ["O", 0.6057, 0.8865, 0.4877], ["Al", 0.4686, 0.6085, 0.3436], ["Ca", 0.5434, 0.9286, 0.6616], ["O", 0.3341, 0.6805, 0.3521], ["O", 0.0552, 0.276, 0.8442], ["O", 0.0913, 0.3374, 0.5989], ["Ca", 0.7186, 0.4003, 0.9342], ["O", 0.4782, 0.3242, 0.6397], ["O", 0.1825, 0.0475, 0.5292], ["Ca", 0.1797, 0.9651, 0.2467], ["Ca", 0.0002, 0.6147, 0.4451], ["Ca", 0.8901, 0.3988, 0.6178], ["O", 0.7887, 0.5814, 0.9171], ["O", 0.5914, 0.3706, 0.4039], ["O", 0.5597, 0.3765, 0.086], ["O", 0.5005, 0.9511, 0.2708]]}, "run_times": ["r²SCAN and HSE06 on the channel's crystal in our DFT code (4 atoms): 11 s on 16 vCPUs (Intel Xeon).", "melt and quench of the insulator on the channel with PET-MAD, 10 runs (299 atoms): 815 to 3,025 s each on 16 vCPUs (AMD EPYC, Intel Xeon).", "r²SCAN relaxation of the stack in our DFT code, 10 runs (389 atoms): 316 to 1,166 s each on 16 vCPUs (AMD EPYC, Intel Xeon).", "melt, quench and vibrations of the glass with PET-MAD, on its energy's gradient, 6 runs (115 atoms): 3,771 to 4,023 s each on 4 vCPUs (AMD EPYC).", "r²SCAN relaxation of the glass in our DFT code, 6 runs (115 atoms): 104 to 429 s each on 16 vCPUs (AMD EPYC, Intel Xeon).", "levels of the glass in our DFT code, once with HSE06 and twice with dielectric-dependent PBE0, 6 runs (115 atoms): 161 to 285 s each on 16 vCPUs (AMD EPYC, Intel Xeon)."]}